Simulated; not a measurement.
{"formula": "Ba3IrZn", "space_group": "P2_1/m", "property": "plasma frequency and Fermi velocity", "method": {"name": "r²SCAN+rVV10", "program": "The DFT code and BoltzTraP2 26.3.1", "known_error": "In our tests on 28 metals, its plasma frequencies missed the measured ones by 13% in the median and were mostly too high, most of all in the magnets Fe and FeSn, at 1.7 and 2.6 times the measured."}, "notes": ["BoltzTraP2 interpolated the bands from 1128 irreducible k-points. The sums over the Fermi surface are at 300 K, without spin–orbit coupling. The plasma frequency is Drude's, unscreened. All electrons are taken to have one mean free path λ, which isn't calculated. Correlations that make electrons heavier are left out."], "caution": "The crystal's structure or ground state is in some doubt; see the notes after the results.", "structure": {"cell": {"a": 7.501, "b": 4.286, "c": 11.833, "beta": 91.89}, "sites": [["Ba", "2e", 0.1726, 0.25, 0.231], ["Ba", "2e", 0.7171, 0.25, 0.1176], ["Ba", "2e", 0.7713, 0.25, 0.4662], ["Ir", "2e", 0.1296, 0.25, 0.7018], ["Zn", "2e", 0.4629, 0.25, 0.7027]], "relaxed_in": "r²SCAN+rVV10", "starting_structure": "a calculated one from the Alexandria database"}, "values": {"plasma_frequency_eV": 2.01, "rms_fermi_velocity_1e5_m_per_s": 2.94, "resistivity_times_mean_free_path_1e-16_ohm_m2": 38.7, "lowest_plasma_frequency_eV": 1.84, "highest_plasma_frequency_eV": 2.24, "resistivity_times_mean_free_path_along_best_axis_1e-16_ohm_m2": 33.2, "resistivity_times_mean_free_path_along_worst_axis_1e-16_ohm_m2": 43.3}, "ground_state": {"method": "r²SCAN+rVV10", "program": "dft", "energy_above_hull_meV_per_atom": 64, "magnetic_order": "none", "kind_of_order_is_decided_in_this_method": false}, "notes_on_the_results": {"notes": ["The plasma frequency is 2.24 eV at 22° from [101], 1.93 at 3° from [10−1] and 1.84 along b, with a root mean square of 2.01. On their own k-mesh, these sums have 0.68 states per eV and atom at the Fermi level.", "The resistivity times λ is 33.2 × 10⁻¹⁶ Ω m² at 10° from [101], 41.1 along b and 43.3 at 15° from [10−1], with a harmonic mean of 38.7.", "The remaining notes are on the crystal's structure and ground state.", "The crystal's relaxation moved far from the starting structure."]}, "run_times": {"this_property": ["r²SCAN+rVV10 single point with band energies, 7 runs (10 atoms, 120 k-points): from 13 s (bands at 59 k-points) to 44 s (bands at 1,128 k-points) on 16 vCPUs, summing to 3.2 min.", "BoltzTraP2, band interpolation and Boltzmann transport, 4 runs (10 atoms): from 3 s (7 bands, 59 irreducible k-points) to 6 s (7 bands, 1,128 irreducible k-points) on 4 vCPUs (Intel Xeon), summing to 15 s.", "Together these used 52 vCPU-minutes."]}}